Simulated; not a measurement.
{"formula": "Sc4Ag3Au", "space_group": "P4/mmm", "property": "optical response and colour of a metal", "method": {"name": "r²SCAN", "program": "dft", "known_error": "In our tests on 21 metals, its reflectance near 633 nm missed the measured one by 4 percentage points in the median, but by 19 to 28 in copper, TiN and AuAl₂, and in an earlier test by 38 in VN."}, "notes": ["The spectrum is that of independent particles, without local fields or spin–orbit coupling. The free electrons' damping isn't calculated, but taken as 0.1 eV. The transitions between bands are smeared by 0.1 eV, and their lifetimes, which would smooth peaks and dips, are left out.", "A reflectance is a flat surface's at normal incidence, and the colour is that of its mirror reflection in daylight. They and ε are means over polarisations. The film is free-standing and has that mean ε, and the sunlight is AM1.5G. The sphere is far smaller than the wavelength, and a value for a range is a mean over photon energy. The dip is the lowest clear local minimum from 390 to 750 nm, and its place is only rough.", "r²SCAN puts the filled d bands of Ag too high, so any transitions from them begin too low, in a true metal by some tenths of an eV.", "The lowest plasmon is taken as the first energy at which ε₁ rises through zero with an ε₂ under 2, or under 5 if that zero is sharp. The strongest peak of energy loss can lie far higher. Over 8 eV ε₁ often grazes zero, so the plasmon can be many eV wide, and another zero could have counted. Its energy hasn't been tested against measurement."], "structure": {"cell": {"a": 3.41, "c": 13.607}, "sites": [["Sc", "2g", 0, 0, 0.1259], ["Sc", "2g", 0, 0, 0.3782], ["Ag", "1c", 0.5, 0.5, 0], ["Ag", "2h", 0.5, 0.5, 0.2507], ["Au", "1d", 0.5, 0.5, 0.5]], "relaxed_in": "r²SCAN", "starting_structure": "a calculated one from the Alexandria database"}, "values": {"unscreened_plasma_energy_of_free_electrons_eV": 5.19, "least_unscreened_plasma_energy_over_polarisations_eV": 4.99, "polarisation_of_plasmon_and_onset": "none, as they are those of the mean ε", "lowest_plasmon_eV": 11.12, "interband_onset_eV": null, "reflectance_percent": {"450 nm": 36, "550 nm": 30, "633 nm": 44, "650 nm": 48}, "permittivity_at_633_nm": {"ε1": -2.4, "ε2": 5.9}, "dip_in_reflectance": {"wavelength_nm": 530, "reflectance_percent": 29}, "interband_ε2": {"0.5 eV": 70, "0.75 eV": 19, "1 eV": 7.9, "1.25 eV": 6.7, "1.5 eV": 7.1, "2 eV": 5.4, "3 eV": 7.9, "5 eV": 6.5}, "plasmonic_quality_−ε1/ε2_at_633_nm": 0.4, "colour_CIELAB": {"L*": 64, "a*": 12, "b*": -3, "C*": 13}, "sunlight_absorbed_by_an_opaque_piece_percent": 41, "daylight_through_a_10_nm_film_percent": 55, "width_of_hyperbolic_range_eV": 0.0, "absorption_of_a_small_sphere_in_water_um2_per_um3": {"400 to 700 nm": 27, "700 to 1350 nm": 10}, "mean_interband_ε2_from_800_to_2500_nm": 16}, "ground_state": {"method": "r²SCAN", "program": "dft", "energy_above_hull_meV_per_atom": 26, "magnetic_order": "none"}, "notes_on_the_results": {"notes": ["The free electrons' plasma energy is 5.19 eV (5.3 across c and 5.0 along c). The mean ε₁ first rises through zero at 2.15 eV, but with an ε₂ of 5.7 that is too damped to count as a plasmon. The lowest zero that is sharp, or has little loss, is the plasmon at 11.12 eV.", "Up to 8 eV, the mean ε₂ of the transitions between bands has local peaks of 8.4 at 2.8 eV and 12 at 6.2 eV. It is already over 1 at 0.3 eV, the lowest energy that is looked at, so no onset is given. A clear window, in which it stays under 1 just above the plasmon, is looked for only where the plasmon lies under 5 eV.", "Between 0.5 and 5 eV, a small sphere of it in water absorbs with its most prominent peak at 3.88 eV, where its cross-section for each volume is 48 μm² per μm³ and ε is 0.59 + 5.8i for the polarisation that absorbs most. The sphere's plasmon needs ε₁ near −3.5 and a small ε₂.", "From 6.13 eV to 6.20 eV, ε₁ is negative for one polarisation and positive for another. But to count as hyperbolic it has to be larger in size than ε₂ in both, and no such range is 0.05 eV wide. Within that stretch it comes nearest at 6.16 eV, where ε is 0.40 + 11i across c and −0.89 + 13i along c."]}, "run_times": {"this_property": ["r²SCAN single point with independent-particle optics (8 atoms, 392 k-points, 130 bands, k·p interpolation between the k-points): 94 s on 4 vCPUs (AMD EPYC)."]}}